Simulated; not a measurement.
{"formula": "AuGaSe2", "space_group": "I-42m", "property": "effective masses", "method": {"name": "r²SCAN+rVV10 without spin–orbit coupling or phonons, as the bare bands' conductivity masses, averaged over each edge's carriers at 300 K", "program": "The DFT code and BoltzTraP2 26.3.1", "known_error": "In our tests against HSE06 with spin–orbit coupling, r²SCAN's mean masses were 8% off for the electrons of 12 semiconductors and 13% off for the holes of nine, which were mostly too light."}, "notes": ["A carrier's mass is the harmonic mean over directions.", "The distance to the next band is the least at one k-point, among the states within 0.1 eV of the edge.", "Spin–orbit coupling on its heavy atoms can change the masses markedly.", "Coordinates of k are in the reciprocal axes of the conventional cell.", "The remaining notes are on the crystal's structure and ground state.", "The gap in r²SCAN+rVV10 is typically 20 to 30% too narrow, by our tests."], "structure": {"cell": {"a": 5.609, "c": 13.138}, "sites": [["Au", "4e", 0, 0, 0.1064], ["Ga", "4d", 0, 0.5, 0.25], ["Se", "8i", 0.2023, 0.2023, 0.3616]], "relaxed_in": "r²SCAN+rVV10", "starting_structure": "a calculated one from the Open Quantum Materials Database"}, "values": {"electron_mass_mₑ": 0.51, "electron_masses_by_direction_mₑ": {"in the ab plane": 0.48, "along c": 0.61}, "electron_density_of_states_mass_mₑ": 0.49, "effective_density_of_conduction_states_at_300_K_per_cm3": 8.7e+18, "conduction_bottom_at": "Γ", "distance_to_the_next_conduction_band_eV": 1.19, "hole_mass_mₑ": 0.65, "hole_masses_by_direction_mₑ": {"in the ab plane": 0.54, "along c": 1.1}, "hole_density_of_states_mass_mₑ": 3.2, "effective_density_of_valence_states_at_300_K_per_cm3": 1.5e+20, "valence_top_at": "near k = (0.25, 0.25, 0)", "distance_to_the_next_valence_band_eV": 0.0}, "ground_state": {"method": "r²SCAN+rVV10", "program": "dft", "energy_above_hull_meV_per_atom": 84, "magnetic_order": "none"}, "run_times": {"this_property": ["r²SCAN+rVV10 single point with band energies, 2 runs (8 atoms, 75 k-points): 7 s (bands at 1 k-point) and 12 s (bands at 34 k-points) on 4 vCPUs (AMD EPYC).", "r²SCAN+rVV10 single point with band energies, 5 runs (8 atoms, 75 k-points): from 17 s (bands at 249 k-points) to 28 s (bands at 320 k-points) on 16 vCPUs (AMD EPYC), summing to 98 s.", "BoltzTraP2, band interpolation and Boltzmann transport (8 atoms, 4 bands, 686 irreducible k-points): 16 s on 4 vCPUs (AMD EPYC).", "Together these used 28 vCPU-minutes."]}}